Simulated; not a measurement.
{"material": "amorphous Sb₂₂Ge₁₄Se₆₄", "nominal_atomic_percent": {"Ge": 14.0, "Sb": 22.0, "Se": 64.0}, "how_its_cells_were_made": "A learned potential (a NEP) cooled 6 melts of about 100 atoms (starting temperature 1200 K) at 0.7 K/ps, under 0.3 GPa, and another, PET-MAD, annealed them. VASP, in r²SCAN+rVV10 without spin, then relaxed each glass's atoms and volume at 0 K. The melts were cooled under a load, which was chosen to bring six trial glasses near their measured densities. So fast a quench leaves more disorder than a real glass has, and the composition may really crystallise or unmix.", "cell": "Number 4 of 6. One cell's values scatter about the glass's.", "atoms_in_the_cell": {"Ge": 14, "Sb": 22, "Se": 64}, "structure": {"method": "A learned potential's quench, last relaxed in r²SCAN+rVV10 by our DFT code.", "cubic_cell_side_angstrom": 14.535, "positions_angstrom": {"Ge": [[1.54, 0.41, 5.96], [6.99, 11.75, 8.05], [7.17, 2.85, 5.45], [9.45, 9.05, 8.25], [11.78, 10.58, 9.48], [11.42, 4.78, 0.13], [7.94, 10.68, 14.42], [14.52, 13.02, 1.35], [0.65, 11.13, 9.57], [9.72, 2.49, 12.26], [6.32, 3.3, 12.8], [5.1, 0.12, 6.97], [5.21, 13.0, 13.61], [3.11, 7.13, 7.12]], "Sb": [[11.04, 11.73, 2.6], [0.49, 9.41, 2.26], [12.86, 12.65, 6.67], [3.98, 4.76, 0.25], [13.78, 4.18, 3.33], [2.79, 1.0, 2.76], [11.78, 0.56, 0.04], [2.37, 5.69, 10.83], [13.13, 3.78, 10.45], [10.33, 4.19, 8.46], [6.87, 6.69, 6.67], [2.78, 6.36, 3.66], [9.13, 0.41, 3.14], [6.0, 6.48, 11.42], [10.2, 3.83, 4.34], [9.05, 8.41, 3.99], [5.42, 9.65, 1.94], [11.15, 8.35, 0.7], [4.07, 12.02, 9.98], [0.51, 5.69, 14.05], [0.38, 5.01, 7.27], [2.03, 13.34, 12.72]], "Se": [[7.46, 12.53, 13.0], [1.1, 13.38, 10.26], [0.77, 0.71, 1.12], [1.54, 2.39, 4.65], [1.74, 11.44, 1.19], [12.4, 5.79, 8.96], [7.63, 1.42, 12.18], [10.18, 10.31, 13.74], [2.61, 9.84, 9.65], [5.05, 12.27, 6.74], [9.86, 12.91, 4.59], [13.36, 12.69, 3.39], [7.14, 5.37, 13.56], [11.31, 1.8, 3.05], [11.7, 9.23, 7.5], [13.56, 10.03, 10.91], [3.76, 7.37, 12.35], [2.56, 8.01, 1.5], [6.32, 4.19, 7.21], [11.46, 9.37, 3.84], [13.42, 3.63, 14.23], [8.11, 10.21, 6.65], [4.82, 13.23, 1.29], [11.75, 12.89, 9.02], [1.03, 7.35, 8.28], [10.98, 6.62, 13.26], [11.32, 0.77, 11.99], [6.16, 9.16, 14.03], [6.32, 10.73, 10.05], [11.55, 5.58, 2.39], [3.2, 8.53, 5.22], [9.66, 4.5, 11.03], [5.14, 2.47, 0.15], [7.78, 10.94, 2.25], [3.03, 0.84, 7.81], [8.38, 7.09, 1.81], [13.66, 8.79, 0.1], [12.53, 4.07, 5.61], [7.69, 3.81, 3.35], [8.47, 6.96, 8.75], [5.22, 4.03, 10.79], [14.0, 0.42, 7.07], [0.22, 6.47, 4.15], [4.99, 7.45, 8.5], [9.66, 6.31, 5.5], [0.91, 3.36, 9.27], [6.24, 7.24, 2.81], [2.35, 13.4, 4.4], [6.5, 0.61, 8.82], [13.06, 12.81, 14.03], [2.2, 3.95, 12.92], [11.75, 2.11, 8.88], [5.76, 1.02, 4.86], [9.74, 3.11, 0.06], [0.03, 6.54, 11.63], [4.26, 0.11, 12.09], [9.3, 2.04, 6.11], [0.3, 11.07, 7.24], [9.68, 9.97, 10.41], [2.95, 4.87, 6.44], [9.58, 13.91, 0.77], [3.71, 11.26, 12.59], [2.2, 3.93, 1.9], [8.31, 13.74, 8.27]]}}, "density": {"method": "The volume that VASP's r²SCAN+rVV10 gave after the learned potential's quench.", "known_error": "It was about 4% under the measured density in 32 chalcogenide glasses and films.", "g_per_cm3": 4.73}, "thermal_conductivity": {"method": "Calculated by the harmonic theory of Allen and Feldman, in r²SCAN+rVV10 without spin, by our plane-wave PAW DFT code. That relaxed the cell's atoms again at its volume, to 0.003 eV/Å, and found its force constants by perturbation theory, at 300 eV and Γ. They were interpolated to 4×4×4 wavevectors. The long-ranged forces of the Born charges are left out in this cell, where the filled and empty levels at that k-point, which may be a defect's, lie within 0.5 eV, and the levels there are smeared by 0.05 eV. A mode's diffusivity sums its couplings to the others by the heat flux, and we gave that sum's delta function a Gaussian's standard deviation of 0.36 meV, which is four spacings of the lower half of the modes. The modes have Bose–Einstein statistics, and the structure is frozen at every temperature. Anharmonicity, the long free paths of sound waves, any electrons' heat and a film's interfaces are left out.", "known_error": "It usually reads low, and it failed its check on changes. For about 35 chalcogenide glasses and films at room temperature, it gave a median of about 0.75 of the measured value, and 0.6 to 1.15 for eight in ten. Most bulk selenides read about 0.7, as did Ge₂Sb₂Te₅, the best-measured film, while one laboratory's films and two Te-rich glasses mostly read high. It followed the changes among bulk Ge–Ga–Se glasses, but among like tellurides it did worse than assuming none. Other temperatures are unchecked, and many such glasses soften or crystallise below 600 K.", "at_300_k_w_per_m_k": 0.148, "along_x_y_and_z_at_300_k_w_per_m_k": [0.176, 0.135, 0.132], "by_temperature_w_per_m_k": {"100 K": 0.135, "150 K": 0.142, "200 K": 0.145, "250 K": 0.147, "300 K": 0.148, "400 K": 0.149, "500 K": 0.149, "600 K": 0.149}}, "run_times": ["r²SCAN+rVV10 relaxation, perturbation theory and Allen–Feldman sums in our DFT code (100 atoms): 992 s on 16 vCPUs (AMD EPYC)."]}